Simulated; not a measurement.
{"material": "amorphous B₀.₇Ga₀.₃O₁.₅ on monolayer MoS₂", "family": "amorphous insulators on monolayer channels", "design": {"channel": "MoS2", "host": "B", "guest": "Ga", "share": 0.3, "nitrogen": 0}, "what": "one cell of amorphous B₀.₇Ga₀.₃O₁.₅", "formula": "Ga15B35O75", "method": "Quenched from the melt with the learned potential PET-MAD, which also gave the vibrations, and relaxed with its cell in r²SCAN (our DFT code). The gap with vibrations is from one snapshot, so its difference from the gap at rest is noisy. A gap is at Γ. It passes over one filled level for every 20 anions, and up to as many empty ones that are spread over fewer than ten atoms. The optical permittivity is from r²SCAN in VASP.", "check_against_measurements": {"summary": "This method failed its check, against 20 barriers for holes by photoemission on MoS₂ and WS₂ of one or more layers. A change of insulator was 1.31 eV off (root mean square), where 0.5 was allowed and predicting no change gives 1.28. The values were 1.0 eV off, and the worst, one each of TiO₂ and ZnO, 2.5 eV. Three changes of channel on silica were 0.95 eV off, against 0.57. Six conduction edges by internal photoemission were from 0.4 eV too low to 1.4 eV too high. These figures are from before hydrogen was tethered to the anions in the melt. The channel's gap, which the barrier for electrons subtracts, is unchecked, as are the density, the permittivity and the bonds.", "properties": {}}, "caveats": ["By our own rule, a cell is partly crystallised if its cations' strongest Bragg peak is over half a perfect crystal's. Glassy ones have 0.15 to 0.4 of it, and some lie between.", "The hybrid's gaps of these glasses can miss those of real films by about 2 eV either way. Silica's is 9.9 eV against a measured 8.9 (Afanas'ev and Stesmans, 2000)."], "quench_ps": 14.1, "partly_crystallised": false, "density_g_cm3": 2.514, "optical_permittivity_zz": 2.329, "gap_ev": {"r2scan": 4.55, "hse06": 5.792, "dielectric_dependent_pbe0": 8.447, "dielectric_dependent_pbe0_with_vibrations": 8.032}, "cations": {"B": {"anions_around": 3.029, "median_bond_angstrom": 1.37}, "Ga": {"anions_around": 4.533, "median_bond_angstrom": 1.889}}, "largest_force_left_ev_angstrom": 0.033, "structure_from_learned_potential": {"lattice_angstrom": [[12.088, 0.0, 0.0], [0.0, 12.088, 0.0], [0.0, 0.0, 12.088]], "sites_fractional": [["B", 0.8184, 0.5317, 0.524], ["O", 0.6666, 0.2844, 0.7762], ["O", 0.6518, 0.3689, 0.2251], ["O", 0.4198, 0.2373, 0.5666], ["B", 0.6499, 0.8815, 0.4111], ["O", 0.6601, 0.8918, 0.2958], ["O", 0.9577, 0.8908, 0.7384], ["B", 0.6005, 0.436, 0.3009], ["O", 0.0486, 0.5325, 0.4653], ["Ga", 0.7236, 0.0683, 0.5616], ["B", 0.9622, 0.9145, 0.8519], ["O", 0.1239, 0.6515, 0.6609], ["O", 0.5572, 0.5346, 0.2609], ["B", 0.8004, 0.1357, 0.3529], ["O", 0.2324, 0.3772, 0.5094], ["Ga", 0.7295, 0.9854, 0.1787], ["O", 0.7655, 0.2403, 0.1377], ["O", 0.6467, 0.1885, 0.601], ["O", 0.3541, 0.9184, 0.0166], ["O", 0.7966, 0.9913, 0.6788], ["O", 0.7449, 0.662, 0.9534], ["B", 0.3393, 0.4428, 0.2724], ["O", 0.0283, 0.281, 0.483], ["Ga", 0.7142, 0.7578, 0.236], ["O", 0.6498, 0.9653, 0.4833], ["B", 0.8971, 0.9424, 0.6599], ["O", 0.3172, 0.2115, 0.9354], ["O", 0.7498, 0.2351, 0.3329], ["Ga", 0.0896, 0.4048, 0.5379], ["O", 0.5548, 0.3586, 0.6403], ["B", 0.3213, 0.4341, 0.4762], ["B", 0.5301, 0.6185, 0.7414], ["O", 0.7574, 0.8485, 0.1145], ["B", 0.4592, 0.9206, 0.0632], ["B", 0.9215, 0.6498, 0.2375], ["O", 0.5361, 0.8525, 0.028], ["Ga", 0.289, 0.2286, 0.7935], ["B", 0.9955, 0.8585, 0.5044], ["O", 0.329, 0.4879, 0.3758], ["O", 0.9522, 0.1539, 0.6645], ["B", 0.6584, 0.7772, 0.7746], ["B", 0.9132, 0.4783, 0.0327], ["B", 0.1877, 0.1078, 0.6557], ["O", 0.1353, 0.1645, 0.7421], ["O", 0.9952, 0.4076, 0.0594], ["B", 0.7215, 0.2807, 0.2327], ["O", 0.8284, 0.53, 0.0928], ["B", 0.0584, 0.7726, 0.1692], ["O", 0.3706, 0.3435, 0.7311], ["B", 0.8128, 0.5844, 0.9879], ["O", 0.1828, 0.3658, 0.8532], ["O", 0.8872, 0.9814, 0.9002], ["O", 0.1721, 0.9851, 0.9961], ["O", 0.6873, 0.8495, 0.859], ["Ga", 0.6582, 0.7002, 0.5653], ["O", 0.9459, 0.761, 0.5194], ["B", 0.6281, 0.2699, 0.6718], ["O", 0.3453, 0.0726, 0.4852], ["B", 0.334, 0.2273, 0.2842], ["O", 0.4103, 0.1478, 0.2578], ["O", 0.0862, 0.7882, 0.2786], ["O", 0.8165, 0.0528, 0.2815], ["B", 0.4336, 0.3377, 0.6251], ["O", 0.0909, 0.8785, 0.4504], ["B", 0.686, 0.201, 0.851], ["O", 0.4772, 0.9988, 0.1481], ["B", 0.0532, 0.3518, 0.1396], ["B", 0.9611, 0.5274, 0.387], ["O", 0.0558, 0.0969, 0.3788], ["O", 0.6393, 0.7703, 0.4366], ["O", 0.3426, 0.4499, 0.9856], ["O", 0.8589, 0.496, 0.4236], ["O", 0.8973, 0.5265, 0.9292], ["O", 0.9828, 0.5649, 0.2851], ["O", 0.7154, 0.7763, 0.6787], ["O", 0.9431, 0.9512, 0.5534], ["O", 0.5866, 0.408, 0.4069], ["O", 0.2186, 0.9343, 0.319], ["O", 0.011, 0.3265, 0.2408], ["O", 0.2344, 0.2002, 0.333], ["O", 0.2569, 0.5706, 0.7783], ["Ga", 0.3606, 0.4742, 0.8257], ["B", 0.5569, 0.5864, 0.1606], ["O", 0.11, 0.4577, 0.6946], ["Ga", 0.5672, 0.4775, 0.5365], ["Ga", 0.211, 0.0538, 0.4115], ["Ga", 0.9845, 0.1187, 0.5157], ["O", 0.3631, 0.333, 0.2593], ["O", 0.0102, 0.3105, 0.7698], ["O", 0.0463, 0.866, 0.9078], ["Ga", 0.0818, 0.2411, 0.3384], ["Ga", 0.6647, 0.7799, 0.0077], ["O", 0.656, 0.0963, 0.8248], ["O", 0.8809, 0.5547, 0.6136], ["O", 0.9721, 0.7032, 0.1485], ["O", 0.5684, 0.7112, 0.7953], ["O", 0.3304, 0.5045, 0.1775], ["O", 0.4905, 0.5497, 0.0734], ["O", 0.7064, 0.5554, 0.53], ["O", 0.3027, 0.1212, 0.6733], ["O", 0.1403, 0.0704, 0.5662], ["B", 0.3945, 0.07, 0.1775], ["B", 0.0237, 0.207, 0.7263], ["O", 0.8337, 0.1232, 0.4656], ["O", 0.7329, 0.2323, 0.9487], ["Ga", 0.2421, 0.325, 0.9978], ["O", 0.1163, 0.824, 0.0879], ["B", 0.3901, 0.5009, 0.0802], ["O", 0.2937, 0.0701, 0.1248], ["B", 0.7323, 0.1789, 0.049], ["B", 0.1088, 0.8915, 0.9979], ["B", 0.2735, 0.9909, 0.0467], ["B", 0.0987, 0.3794, 0.7812], ["O", 0.1587, 0.3176, 0.1167], ["O", 0.8288, 0.6833, 0.2895], ["O", 0.4087, 0.4365, 0.5513], ["O", 0.6175, 0.6797, 0.1459], ["O", 0.7031, 0.0708, 0.058], ["B", 0.3624, 0.1431, 0.5658], ["O", 0.4918, 0.5343, 0.8008], ["Ga", 0.0003, 0.639, 0.5817], ["O", 0.5384, 0.6143, 0.6245], ["B", 0.1689, 0.5665, 0.714], ["B", 0.1345, 0.8663, 0.3439], ["Ga", 0.7517, 0.9864, 0.8376]]}, "structure_after_r2scan": {"lattice_angstrom": [[12.624, -0.023, 0.02], [-0.023, 12.109, -0.476], [0.02, -0.476, 11.358]], "sites_fractional": [["B", 0.8157, 0.5333, 0.5186], ["O", 0.5796, 0.2609, 0.8011], ["O", 0.6458, 0.3403, 0.2195], ["O", 0.4343, 0.242, 0.5823], ["B", 0.6702, 0.9009, 0.4229], ["O", 0.6971, 0.9191, 0.3077], ["O", 0.9606, 0.892, 0.7442], ["B", 0.605, 0.4266, 0.2904], ["O", 0.0433, 0.5281, 0.4758], ["Ga", 0.7361, 0.0876, 0.5898], ["B", 0.9562, 0.9122, 0.8668], ["O", 0.104, 0.6621, 0.6934], ["O", 0.6068, 0.5318, 0.2547], ["B", 0.8041, 0.1406, 0.3577], ["O", 0.2334, 0.3828, 0.5463], ["Ga", 0.7586, 0.9883, 0.1738], ["O", 0.6408, 0.1457, 0.1831], ["O", 0.6812, 0.2253, 0.6189], ["O", 0.3708, 0.8694, 0.9693], ["O", 0.815, 0.0031, 0.691], ["O", 0.7447, 0.6493, 0.9363], ["B", 0.3429, 0.437, 0.2757], ["O", 0.0329, 0.2817, 0.4798], ["Ga", 0.7359, 0.7675, 0.2518], ["O", 0.6575, 0.9756, 0.5142], ["B", 0.9073, 0.9499, 0.6657], ["O", 0.3105, 0.2378, 0.9615], ["O", 0.7282, 0.222, 0.352], ["Ga", 0.0923, 0.4062, 0.5449], ["O", 0.5574, 0.3758, 0.6532], ["B", 0.3177, 0.4289, 0.4969], ["B", 0.5305, 0.6453, 0.7312], ["O", 0.7754, 0.8435, 0.1147], ["B", 0.4649, 0.8951, 0.0298], ["B", 0.9337, 0.6492, 0.2393], ["O", 0.5476, 0.8302, 0.0187], ["Ga", 0.2909, 0.2547, 0.81], ["B", 0.0119, 0.8586, 0.5065], ["O", 0.317, 0.4699, 0.3887], ["O", 0.9626, 0.1603, 0.672], ["B", 0.6774, 0.7874, 0.7671], ["B", 0.913, 0.4809, 0.0198], ["B", 0.1892, 0.1253, 0.6577], ["O", 0.1376, 0.1758, 0.7553], ["O", 0.991, 0.4145, 0.0498], ["B", 0.6703, 0.2385, 0.2537], ["O", 0.8285, 0.532, 0.083], ["B", 0.0759, 0.7508, 0.1621], ["O", 0.3777, 0.3633, 0.7514], ["B", 0.814, 0.5789, 0.9716], ["O", 0.1867, 0.382, 0.867], ["O", 0.8969, 0.9944, 0.919], ["O", 0.1898, 0.9056, 0.9306], ["O", 0.7138, 0.8527, 0.8633], ["Ga", 0.6667, 0.6981, 0.5471], ["O", 0.966, 0.7611, 0.5165], ["B", 0.6123, 0.2802, 0.6894], ["O", 0.3391, 0.1004, 0.4682], ["B", 0.3132, 0.2236, 0.2494], ["O", 0.3792, 0.1418, 0.2078], ["O", 0.1084, 0.7701, 0.277], ["O", 0.8438, 0.0827, 0.2608], ["B", 0.4392, 0.3499, 0.6413], ["O", 0.1054, 0.8806, 0.4551], ["B", 0.6153, 0.1765, 0.8635], ["O", 0.4665, 0.9935, 0.1042], ["B", 0.0485, 0.3725, 0.139], ["B", 0.9631, 0.5213, 0.3883], ["O", 0.0567, 0.0914, 0.3648], ["O", 0.6611, 0.7831, 0.4228], ["O", 0.3516, 0.4797, 0.9955], ["O", 0.864, 0.487, 0.4175], ["O", 0.8981, 0.5214, 0.9094], ["O", 0.9867, 0.5605, 0.2838], ["O", 0.7304, 0.7792, 0.6645], ["O", 0.9555, 0.9542, 0.5538], ["O", 0.5584, 0.4059, 0.3929], ["O", 0.2234, 0.931, 0.3112], ["O", 0.0025, 0.3127, 0.2215], ["O", 0.2209, 0.202, 0.3084], ["O", 0.2462, 0.5853, 0.7932], ["Ga", 0.3594, 0.5063, 0.8308], ["B", 0.587, 0.5921, 0.1624], ["O", 0.0986, 0.4693, 0.7147], ["Ga", 0.5649, 0.4789, 0.5349], ["Ga", 0.2084, 0.0625, 0.399], ["Ga", 0.9895, 0.1157, 0.5131], ["O", 0.3458, 0.3292, 0.2285], ["O", 0.0158, 0.3195, 0.793], ["O", 0.0123, 0.8427, 0.9316], ["Ga", 0.0724, 0.2337, 0.3222], ["Ga", 0.6787, 0.7734, 0.0061], ["O", 0.6633, 0.0891, 0.8065], ["O", 0.8668, 0.5752, 0.6158], ["O", 0.9845, 0.6921, 0.1436], ["O", 0.5836, 0.7328, 0.7866], ["O", 0.3711, 0.516, 0.2025], ["O", 0.5118, 0.5603, 0.0763], ["O", 0.706, 0.5487, 0.5133], ["O", 0.2984, 0.1467, 0.6736], ["O", 0.1446, 0.0826, 0.5608], ["B", 0.3754, 0.0521, 0.1279], ["B", 0.0311, 0.2148, 0.7412], ["O", 0.8403, 0.123, 0.4713], ["O", 0.5987, 0.1904, 0.9844], ["Ga", 0.2495, 0.364, 0.023], ["O", 0.1351, 0.7897, 0.0739], ["B", 0.4142, 0.5184, 0.0921], ["O", 0.2825, 0.0222, 0.0714], ["B", 0.6443, 0.1264, 0.0618], ["B", 0.1109, 0.845, 0.9768], ["B", 0.2818, 0.9308, 0.9913], ["B", 0.0988, 0.3916, 0.8009], ["O", 0.1564, 0.3858, 0.1387], ["O", 0.849, 0.693, 0.2972], ["O", 0.4102, 0.4376, 0.5631], ["O", 0.6391, 0.6892, 0.1549], ["O", 0.7095, 0.0389, 0.0294], ["B", 0.3613, 0.1618, 0.565], ["O", 0.4754, 0.5772, 0.7928], ["Ga", 0.9915, 0.6459, 0.5994], ["O", 0.5427, 0.6273, 0.6062], ["B", 0.1549, 0.5783, 0.7368], ["B", 0.1491, 0.8593, 0.3429], ["Ga", 0.7616, 0.9982, 0.8654]]}, "run_times": ["r²SCAN and HSE06 on the channel in our DFT code, 2 runs (3 to 12 atoms): 8 to 30 s each on 16 vCPUs (AMD EPYC, Intel Xeon).", "melt, quench and vibrations of the glass with PET-MAD, 6 runs (125 atoms): 2,180 to 3,093 s each on 4 vCPUs (AMD EPYC).", "r²SCAN relaxation of the glass in our DFT code, 6 runs (125 atoms): 155 to 1,099 s each on 16 vCPUs (AMD EPYC, Intel Xeon).", "levels of the glass in our DFT code, once with HSE06 and twice with dielectric-dependent PBE0, 6 runs (125 atoms): 284 to 524 s each on 16 vCPUs (AMD EPYC).", "melt and quench of the film with PET-MAD, 16 runs (152 atoms): 1,976 to 7,142 s each on 4 vCPUs (AMD EPYC).", "relaxation of the sheet on the film with PET-MAD and D3, 16 runs (188 atoms): 478 to 788 s each on 4 vCPUs (AMD EPYC, Intel Xeon).", "r²SCAN+rVV10 relaxation of the stack in our DFT code, 16 runs (188 atoms): 61 to 130 s each on 16 vCPUs (AMD EPYC)."]}